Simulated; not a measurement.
{"material": "amorphous Sb₂₁As₁₀Se₆₉", "nominal_atomic_percent": {"As": 10.0, "Sb": 21.0, "Se": 69.0}, "how_its_cells_were_made": "A learned potential (a NEP) cooled 6 melts of about 100 atoms (starting temperature 1200 K) at 0.7 K/ps, under 0.3 GPa, and another, PET-MAD, annealed them. VASP, in r²SCAN+rVV10 without spin, then relaxed each glass's atoms and volume at 0 K. The melts were cooled under a load, which was chosen to bring six trial glasses near their measured densities. So fast a quench leaves more disorder than a real glass has, and the composition may really crystallise or unmix.", "cell": "Number 4 of 6. One cell's values scatter about the glass's.", "atoms_in_the_cell": {"As": 10, "Sb": 22, "Se": 71}, "structure": {"method": "A learned potential's quench, last relaxed in r²SCAN+rVV10 by our DFT code.", "cubic_cell_side_angstrom": 14.63, "positions_angstrom": {"As": [[4.14, 1.15, 4.27], [7.11, 2.54, 6.17], [1.82, 6.17, 0.04], [13.73, 7.76, 13.21], [2.77, 12.09, 2.39], [1.17, 2.97, 3.73], [9.21, 14.54, 8.07], [7.92, 7.18, 12.53], [4.04, 8.44, 1.01], [14.11, 11.23, 0.53]], "Sb": [[10.05, 9.85, 3.42], [6.95, 6.13, 3.87], [5.55, 0.98, 10.28], [3.55, 12.45, 10.67], [12.12, 9.89, 6.7], [0.39, 7.31, 9.2], [10.93, 7.69, 10.92], [9.24, 7.46, 6.99], [11.96, 2.13, 0.42], [4.27, 7.8, 9.8], [2.62, 10.97, 5.6], [12.29, 2.22, 11.26], [0.6, 8.65, 2.78], [6.31, 4.63, 11.36], [0.85, 0.93, 14.14], [7.08, 12.6, 1.49], [9.05, 14.19, 12.91], [4.35, 14.1, 14.18], [11.86, 13.42, 3.29], [2.99, 3.28, 12.06], [8.37, 11.27, 10.23], [9.87, 2.91, 3.91]], "Se": [[14.21, 14.27, 8.95], [6.52, 0.39, 0.83], [11.03, 13.12, 7.21], [0.62, 7.61, 5.21], [10.29, 0.76, 2.29], [13.07, 4.68, 10.09], [3.95, 5.7, 12.17], [4.86, 1.78, 6.5], [2.61, 12.93, 7.35], [14.02, 3.74, 7.96], [2.49, 2.95, 0.01], [5.23, 3.63, 9.27], [0.4, 5.48, 11.15], [13.98, 0.98, 1.62], [2.31, 11.92, 13.08], [11.89, 6.28, 13.33], [11.64, 0.16, 13.28], [9.51, 12.39, 3.72], [13.61, 2.81, 4.86], [12.99, 14.36, 6.95], [0.24, 9.38, 6.72], [7.78, 12.58, 7.98], [2.04, 8.6, 14.3], [11.06, 2.65, 8.14], [8.75, 2.38, 10.92], [2.31, 5.96, 7.84], [10.21, 12.98, 10.92], [9.24, 9.87, 5.91], [2.61, 14.42, 1.66], [9.4, 6.18, 4.67], [3.01, 0.35, 10.18], [8.94, 3.33, 8.75], [10.15, 9.66, 9.12], [12.14, 5.15, 2.01], [13.92, 3.0, 13.18], [12.51, 10.13, 4.1], [10.31, 3.69, 12.16], [5.89, 5.91, 6.37], [4.51, 7.8, 6.16], [9.42, 9.04, 12.56], [2.0, 9.0, 10.27], [6.94, 9.1, 1.77], [3.19, 8.79, 3.24], [12.63, 4.89, 4.31], [11.93, 12.19, 0.99], [11.85, 7.31, 6.98], [4.38, 12.38, 4.19], [4.95, 11.65, 0.28], [12.68, 9.31, 0.14], [13.1, 9.06, 11.21], [7.26, 2.95, 3.73], [5.37, 9.68, 11.3], [0.85, 12.28, 8.81], [1.84, 1.01, 4.99], [5.32, 2.13, 12.64], [6.5, 8.86, 4.07], [4.04, 6.04, 1.07], [8.45, 0.54, 5.81], [4.02, 3.45, 3.31], [8.8, 12.02, 14.25], [8.06, 7.16, 1.29], [14.58, 12.34, 12.99], [7.38, 6.85, 10.2], [1.64, 3.74, 8.41], [0.49, 6.09, 2.06], [5.25, 9.33, 7.77], [2.66, 4.52, 4.87], [9.82, 4.38, 1.73], [5.96, 8.48, 13.2], [5.83, 13.16, 11.73], [0.82, 11.85, 3.95]]}}, "density": {"method": "The volume that VASP's r²SCAN+rVV10 gave after the learned potential's quench.", "known_error": "It was about 4% under the measured density in 32 chalcogenide glasses and films.", "g_per_cm3": 4.79}, "thermal_conductivity": {"method": "Calculated by the harmonic theory of Allen and Feldman, in r²SCAN+rVV10 without spin, by our plane-wave PAW DFT code. That relaxed the cell's atoms again at its volume, to 0.003 eV/Å, and found its force constants by perturbation theory, at 300 eV and Γ. They were interpolated to 4×4×4 wavevectors. The long-ranged forces of the Born charges are left out in this cell, where the filled and empty levels at that k-point, which may be a defect's, lie within 0.5 eV, and the levels there are smeared by 0.05 eV. A mode's diffusivity sums its couplings to the others by the heat flux, and we gave that sum's delta function a Gaussian's standard deviation of 0.34 meV, which is four spacings of the lower half of the modes. The modes have Bose–Einstein statistics, and the structure is frozen at every temperature. Anharmonicity, the long free paths of sound waves, any electrons' heat and a film's interfaces are left out.", "known_error": "It usually reads low, and it failed its check on changes. For about 35 chalcogenide glasses and films at room temperature, it gave a median of about 0.75 of the measured value, and 0.6 to 1.15 for eight in ten. Most bulk selenides read about 0.7, as did Ge₂Sb₂Te₅, the best-measured film, while one laboratory's films and two Te-rich glasses mostly read high. It followed the changes among bulk Ge–Ga–Se glasses, but among like tellurides it did worse than assuming none. Other temperatures are unchecked, and many such glasses soften or crystallise below 600 K.", "cautions": ["Some of these results are doubtful; see the notes after them."], "at_300_k_w_per_m_k": 0.152, "along_x_y_and_z_at_300_k_w_per_m_k": [0.165, 0.133, 0.16], "by_temperature_w_per_m_k": {"100 K": 0.14, "150 K": 0.147, "200 K": 0.15, "250 K": 0.152, "300 K": 0.152, "400 K": 0.153, "500 K": 0.154, "600 K": 0.154}, "notes_on_the_results": {"cautions": ["In this cell, some interpolated modes away from Γ are imaginary, and are left out."]}}, "run_times": ["r²SCAN+rVV10 relaxation, perturbation theory and Allen–Feldman sums in our DFT code (103 atoms): 1,144 s on 16 vCPUs (AMD EPYC)."]}